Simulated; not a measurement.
{"fragment": "CH3C(CH)NC", "formula": "C4H4N", "face": "NiSi(111)", "about": "Part of a network of reactions for the thermal atomic layer deposition of NiSi on itself. The slab was cut from the crystal at rev-vdW-DF2's lattice (a = 5.156, b = 3.364, c = 5.600 Å), and is 8.2 Å thick, with its lowest 57% of atoms held and Ni and Si outermost. In rev-vdW-DF2 it had the lowest surface energy, by only 1 to 3%, of 39 endings of 9 low-index faces that aren't polar, each in its smallest cell, at chemical potentials midway between those of the film's equilibria with its two neighbouring solids. In rev-vdW-DF2's tests of this slab with Cl, CO and an adatom, a finer k-mesh than the energies' moved an energy of adsorption by up to 0.01 eV (0.8%), a wider cell (where the site was the same) by 0.009 eV (0.7%), and more held layers by 0.03 eV (2.3%), where the percentages are of those energies' mean size.", "method": "Plane-wave PAW DFT. rev-vdW-DF2 made the structures and vibrations, from starts that learned potentials proposed, and r²SCAN+rVV10, optB88-vdW and RPBE are single points on those structures. optB88-vdW is close kin to rev-vdW-DF2, so their agreement shows little, and RPBE has no dispersion, so it binds large fragments too weakly. A star marks what is adsorbed. Each fragment is alone in its cell on a clean face, where a film that grows is crowded and rough. Energies are electronic, with no zero-point energy unless they say so. The slab is Ni42Si48, with its lowest 51 atoms held, in a cell of 1.16 nm² by 25 Å, with a dipole correction. Its k-mesh is 2×2 shifted for structures and 3×3 shifted for energies, which are extrapolated from a Gaussian smearing of 0.2 eV. Each energy had a search for lower electronic states. rev-vdW-DF2's also tested for a magnet, and the other methods have spin only where it found one. Free molecules and solids were relaxed in rev-vdW-DF2 too, in cells and meshes of their own, and each method has one cutoff for them and the slab. Atoms count as bonded within 1.22 times the sum of their covalent radii plus 0.1 Å, and hollows of different stacking aren't told apart. Wavenumbers are with the slab held still, so by the reduced mass the stretch of a bond to one of its atoms is too low, by up to about half where that atom is much the lighter.", "search": "The learned potential PET-MAD relaxed 112 starts, which were made by docking it at random sites. It then tried 96 changes to the lowest. Another learned potential relaxed 144 more starts. DFT relaxed 5 of the proposed structures.", "known_errors": ["Against 9 binding energies of H, O and small molecules on Ru, Rh and Ir, derived from measurements, the mean absolute error was 0.33 eV (29% of the mean size) in rev-vdW-DF2, 0.49 (43%) in r²SCAN+rVV10, 0.33 (29%) in optB88-vdW and 0.29 (25%) in RPBE. In rev-vdW-DF2, all of them were too strong. RPBE's error is mostly that of NH₃ and two alkanes, which it binds too weakly or not at all. In rev-vdW-DF2, 7 differences between them of over 0.2 eV (0.61 on average) were 25% off, and 100% had the right sign. So rev-vdW-DF2 missed our pass mark (0.2 eV and 25%, with differences under 50% off and 85% right in sign). Trends between faces are barely tested. No measured case had a halogen, a precursor or a large ligand, or was on Mo or a compound.", "A random 75 early fragments were searched again, about three times as hard and from another seed. In rev-vdW-DF2 that found a state over 0.1 eV lower (3% of a mean formation energy) in 6 of them, by at most 0.8 eV. The larger ones among them had had about 50 to 65 starts on PET-MAD, where later ones have 112."], "first_starts_that_became_something_else_on_PET-MAD": {"cyclo[C(CH3)CHCN]*": 3}, "formation_energy_eV": {"reaction": "4 CH4(g) + NH3(g) → CH3C(CH)NC* + 7.5 H2(g)", "rev-vdW-DF2": 4.71, "r²SCAN+rVV10": 5.15, "optB88-vdW": 4.7, "RPBE": 6.39, "range": "1.69 eV, 32% of their mean size (0.45 eV without RPBE)", "signs": "agree"}, "in_rev-vdW-DF2": {"bonded": "C to 1 Ni and 2 Si; N to 1 Si; C to 1 Ni; C to 1 Ni and 1 Si", "bonds_to_the_slab_Å": {"C1–Si(s)": [1.88, 1.95], "C1–Ni(s)": [2.26], "N2–Si(s)": [1.81], "C3–Ni(s)": [2.19], "C4–Si(s)": [1.86], "C4–Ni(s)": [2.12]}, "own_bonds_Å": {"C1–N2": 1.43, "N2–C3": 1.42, "C3–C4": 1.4, "C4–H5": 1.09, "C3–C6": 1.5, "C6–H7": 1.1, "C6–H8": 1.1, "C6–H9": 1.1}, "bader_charge_e": -2.76, "bader_charges_e": {"C1": -1.01, "N2": -1.36, "C3": 0.27, "C4": -0.8, "H5": 0.05, "C6": 0.03, "H7": 0.02, "H8": 0.03, "H9": 0.02}, "work_function_eV": {"clean": 4.92, "with_it": 4.34}, "d_band_centre_of_the_bonded_atoms_when_clean_eV": -2.1, "largest_move_of_a_slab_atom_Å": 0.77, "poses_and_their_eV_above_it_on_the_structures_mesh": [["C to 1 Ni and 2 Si; N to 1 Si; C to 1 Ni; C to 1 Ni and 1 Si", 0.0], ["C to 1 Ni and 2 Si; N to 1 Si; C to 1 Ni and 1 Si", 0.17], ["C to 1 Ni and 1 Si; C to 1 Si", 0.28], ["C to 1 Ni and 3 Si; N to 1 Si; C to 1 Ni and 1 Si", 0.29], ["C to 1 Ni and 3 Si; N to 1 Si; C to 1 Si", 0.38]], "structure_Å": "C1 0.00 0.00 0.29; N2 -0.70 1.15 0.79; C3 -1.83 0.93 1.62; C4 -2.99 1.70 1.45; H5 -3.77 1.58 2.20; C6 -1.62 0.06 2.83; H7 -1.01 -0.83 2.59; H8 -1.07 0.63 3.59; H9 -2.58 -0.27 3.25; Ni(s) 1.02 1.02 -1.45; Si(s) -1.16 -1.48 -0.25; Si(s) 1.80 -0.51 0.16; Si(s) -0.49 2.50 -0.39; Ni(s) -2.96 0.30 -0.15; Si(s) -3.23 2.66 -0.12"}, "notes_on_the_results": {"doubts": ["It moves an atom of the slab by 0.77 Å, so it doesn't simply lie on the face as that was cut."]}, "run_times": ["a search for a fragment's poses with the learned potential PET-MAD (99 atoms): 842 s on 16 vCPUs (Intel Xeon).", "relaxations with a learned potential, and not DFT (99 atoms): 14 s on one shared H100.", "rev-vdW-DF2 relaxation of a slab, 6 runs (90 to 99 atoms): 40 to 749 s each on 16 vCPUs (AMD EPYC, Intel Xeon).", "rev-vdW-DF2 single point on a slab, with a search for lower electronic states, 3 runs (90 to 99 atoms): 27 to 268 s each on 16 vCPUs (AMD EPYC).", "r²SCAN+rVV10 single point on a slab, with a search for lower electronic states, 2 runs (90 to 99 atoms): 126 to 147 s each on 16 vCPUs (AMD EPYC).", "optB88-vdW single point on a slab, with a search for lower electronic states, 2 runs (90 to 99 atoms): 44 to 154 s each on 16 vCPUs (AMD EPYC, Intel Xeon).", "RPBE single point on a slab, with a search for lower electronic states, 2 runs (90 to 99 atoms): 29 to 43 s each on 16 vCPUs (AMD EPYC).", "rev-vdW-DF2 force constants of an adsorbate by finite differences in the DFT code, 2 runs (99 atoms): 1,217 to 1,317 s each on 16 vCPUs (Intel Xeon)."]}